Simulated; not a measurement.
{"formula": "WCo3", "space_group": "P-6m2", "property": "a calculation that gave no result", "of": {"calculation": "a search for hops in a learned potential", "settings": {"ion": "Co", "by": "interstitial"}}, "method": {"name": "a search for hops in a learned potential, for the crystal as relaxed in r²SCAN", "program": "UPET 0.3.1, and the DFT code"}, "notes": ["The remaining notes are on the crystal's structure and ground state.", "r²SCAN can give a metal moments that are too large, or that the real one lacks, and can choose the wrong order."], "structure": {"cell": {"a": 2.624, "c": 8.227}, "sites": [["W", "1a", 0, 0, 0], ["Co", "1b", 0, 0, 0.5], ["Co", "2h", "1/3", "2/3", 0.2674]], "relaxed_in": "r²SCAN", "starting_structure": "an ordered model of a disordered alloy, made by putting other elements into a structure from the Materials Project or the Crystallography Open Database and relaxing it with the learned potential PET-OMat"}, "ground_state": {"method": "r²SCAN", "program": "dft", "energy_above_hull_meV_per_atom": 305, "magnetic_order": "antiferromagnetic"}, "notes_on_the_results": {"notes": ["No barrier is given for interstitial Co, since the search in the learned potential failed to reach the saddle of a hop that may decide the barrier. So DFT had no sound path to calculate. The search ran in the learned potential PET-OMat, in a supercell of 96 atoms that repeats every 9.1 Å, with the crystal's lattice held. The interstitial and its saddles were then relaxed again in a cell of 288 atoms (15.7 Å), whose energies are given. The interstitial can rest in several forms. Form A is at (0.00, 0.00, 0.10), with 3 Co at 2.27 Å and 7 W at 2.34 to 2.70 Å (1 atom of W has moved 1.5 Å). Form B, which is 1.60 eV higher, is spread out, with 3 Co atoms off their sites in place of 2, whose sites span 2.44 Å. Energies are counted from the interstitial's lowest form. The interstitial's lowest hops are one from form B to form B, in which 5 atoms move together, by 1.72, 1.13, 1.09, 1.02 and 1.02 Å, with its saddle at 1.69 eV; one from form B to form B, in which 4 atoms move together, by 1.42, 1.42, 1.02 and 1.02 Å, at 1.77 eV; one from form A to form B, in which 3 atoms move together, by 1.77, 1.36 and 1.13 Å, at 1.96 eV; one from form A to form A, in which 2 atoms move together, by 2.03 and 2.03 Å, at 2.05 eV; one from form B to form B, in which 6 atoms move together, by 1.77, 1.77, 1.09, 1.09, 1.02 and 1.02 Å, at 2.05 eV in the smaller cell. A saddle that is given only for the smaller cell couldn't be followed into the larger. Of 40 candidate hops, 12 were followed to a saddle, and 1 of those proved to be several hops in a row. As the potential relaxes them, without DFT, the hops that it followed to a saddle cross the crystal in the ab plane at 1.69 eV, which is at best an upper limit. That figure doesn't count as a value. Halfway along, and roughly relaxed by the potential in the smaller cell, one hop whose saddle wasn't reached lies at 0.69 eV. The search broke down there, so that is no result. Its band had its highest image at 51.52 eV when given up, which is no result either. Every barrier, place, length and energy here, but the perfect crystal's, comes from structures that the learned potential relaxed and DFT didn't. Fixed settings of the search for hops, unless a run says otherwise: BFGS relaxes the defect's forms to 0.015 eV/Å or for 150 steps, whichever comes first. A band starts with 5 to 9 images between its ends, and has springs of 1 eV/Å² and the improved tangent. FIRE moves it to 0.3 eV/Å or for 25 steps, and then, with its top image climbing and looser limits for the others, to 0.04 eV/Å or for 80 steps. A band that passes a resting place is split there. A top image that hasn't settled is then moved on its own, by BFGS. A hop is given up if its ends relax to other places, if over 0.12 eV/Å is left on its top image, or if an atom jumps over 2.2 Å between images. In a larger cell BFGS relaxes each form and saddle to 0.01 eV/Å or for 110 steps, with a saddle kept from moving along its band. Any band still running 120 minutes into the search is stopped, and so is any relaxation at 180 minutes. Within one search, any second potential only recalculates the energies, with no atom moved, and its figures aren't given here.", "In hindsight, the atoms don't move in step in the hops whose moves are 1.72, 1.13, 1.09, 1.02 and 1.02 Å; and 1.77, 1.77, 1.09, 1.09, 1.02 and 1.02 Å, though they're said to move together. At the top of each path, at least one of them has under a third of the fastest one's pace, for the length of its move.", "The remaining notes are on the crystal's structure and ground state.", "Another structure of this formula, a measured one (COD 1524836) in space group P6_3/mmc, lies 217 meV per atom below the crystal."]}, "run_times": {"this_calculation": ["The learned potential PET-OMat, relaxations and nudged elastic bands for an interstitial's hops (97 atoms, at least 12 paths, minima and saddles relaxed again with 289 atoms): 1.7 h on 16 vCPUs (Intel Xeon)."]}}